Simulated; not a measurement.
{"formula": "SrFeOSe", "space_group": "Cmc2_1", "property": "effective masses", "method": {"name": "r²SCAN without spin–orbit coupling or phonons, as the bare bands' conductivity masses, averaged over each edge's carriers at 300 K", "program": "The DFT code and BoltzTraP2 26.3.1", "known_error": "We have no test on magnets or on bands as narrow as its holes', whose masses depend strongly on the functional, and whose real carriers often hop as small polarons."}, "notes": ["A carrier's mass is the harmonic mean over directions.", "The distance to the next band is the least at one k-point, among the states within 0.1 eV of the edge.", "The moments are held in their order, which a real crystal may have lost at 300 K. Another order, even of nearly the same energy, can halve or double a heavy mass.", "Values are capped at 50 mₑ. A heavier mass is only rough, and the interpolation's noise can make it far too light.", "Coordinates of k are in the reciprocal axes of the conventional cell.", "The remaining notes are on the crystal's structure and ground state.", "r²SCAN can choose the wrong magnetic order, or give one to a crystal that really has none.", "r²SCAN puts the magnetic metals Cr, Fe and Co too low in energy beside many of their compounds, so this crystal's energy above the hull may be too high."], "caution": "Some of these results are doubtful; see the notes after them.", "values": {"electron_mass_mₑ": 1.3, "electron_masses_by_direction_mₑ": {"along a": 0.92, "along c": 1.2, "along b": 2.0}, "electron_density_of_states_mass_mₑ": 1.3, "effective_density_of_conduction_states_at_300_K_per_cm3": 3.8e+19, "conduction_bottom_at": "Γ", "distance_to_the_next_conduction_band_of_its_spin_eV": 0.21, "hole_mass_mₑ": 14, "hole_masses_by_direction_mₑ": {"along a": 5.5, "along b": 50, "along c": "over 50"}, "hole_density_of_states_mass_mₑ": 20, "effective_density_of_valence_states_at_300_K_per_cm3": 2.2e+21, "valence_top_at": "near k = (0.17, 1, 0)", "distance_to_the_next_valence_band_of_its_spin_eV": 0.81}, "structure": {"cell": {"a": 4.148, "b": 13.103, "c": 6.147}, "sites": [["Sr", "4a", 0, 0.1618, 0], ["Fe", "4a", 0, 0.4524, 0.1195], ["O", "4a", 0, 0.4353, 0.4264], ["Se", "4a", 0, 0.1514, 0.5003]], "relaxed_in": "r²SCAN", "starting_structure": "a calculated one from the Open Quantum Materials Database"}, "ground_state": {"method": "r²SCAN", "program": "dft", "energy_above_hull_meV_per_atom": 77, "magnetic_order": "antiferromagnetic"}, "notes_on_the_results": {"notes": ["Holes, whose edge lies at a point near k = (0.17, 1, 0): 5.54 mₑ along a, 49.7 along b and 80 along c, with a harmonic mean of 14.1. Their density-of-states mass, with all bands and valleys, is 19.9 mₑ. At the edge's own wavevector, the next band of its spin lies 1.29 eV lower. Among the states within 0.1 eV of the edge, that vertical distance falls to about 0.81 eV.", "HSE06 puts the valence top at zone-boundary point k = (0, 0, 0.5), so the holes' masses may differ from these.", "The gap of these bands, 1.28 eV, is well under HSE06's, 2.73, but HSE06 can overstate the gaps of such compounds, so either may be the nearer.", "The remaining notes are on the crystal's structure and ground state.", "Without a U, the gap in r²SCAN of a compound with moments on an open d shell can be several times too narrow."]}, "run_times": {"this_property": ["r²SCAN single point with band energies, 5 runs (8 atoms, 216 k-points, spin-polarised): from 22 s (bands at 94 k-points) to 35 s (bands at 320 k-points) on 16 vCPUs (AMD EPYC), summing to 2.4 min.", "BoltzTraP2, band interpolation and Boltzmann transport (8 atoms, 8 bands, 550 irreducible k-points): 10 s on 4 vCPUs (AMD EPYC).", "Together these used 40 vCPU-minutes."]}}